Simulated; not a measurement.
{"formula": "LiYF4", "space_group": "I4_1/a", "property": "an insulator's quasiparticle gap, with spin–orbit coupling", "method": {"name": "G₀W₀ with spin–orbit coupling, starting from the crystal as relaxed in r²SCAN", "program": "dft", "run_in": "G₀W₀ with spin–orbit coupling", "as_run": ["G₀W₀ from r²SCAN, by the DFT code, on the structure that r²SCAN relaxed in the DFT code, with the screening's full dependence on frequency and without phonons. Each band edge is then moved as spin–orbit coupling moves it in r²SCAN."], "by_quantity": ["band gap, least direct gap: G₀W₀ from r²SCAN, plus r²SCAN's shift by spin–orbit coupling"], "in_general": "One step of many-body perturbation theory corrects the band edges, usually r²SCAN's. With elements beyond Ni, each then moves as spin–orbit coupling moves it in r²SCAN. Excitons and phonons are left out. On 23 heavy-atom crystals it missed measured gaps by 0.2 eV on average and 0.9 at worst, mostly too wide. Beyond those, CsF's was 0.8 too narrow. Copper's filled d levels make gaps about 1 eV too narrow, probably partly because our basis is incomplete. The DFT code calculates the quasiparticle levels, and r²SCAN's with and without the coupling. Our own scripts extrapolate the first in plane waves and k-points, interpolate them onto the crystal's denser bands, and add the coupling's effect.", "caveats": ["Leaving out phonons usually makes such a gap too wide, but G₀W₀ itself can fall short here, and the two errors then partly cancel: against measured gaps with the phonons' narrowing removed, G₀W₀ from r²SCAN was 0.3 eV too narrow in MgO and 0.9 in LiF.", "No parameter was fitted to measurement, but r²SCAN is G₀W₀'s usual start here because it came nearest to measured gaps in tests, which may have included this crystal."]}, "notes": ["G₀W₀ from r²SCAN, by the DFT code, on the structure that r²SCAN relaxed in the DFT code, with the screening's full dependence on frequency and without phonons. Each band edge is then moved as spin–orbit coupling moves it in r²SCAN.", "Leaving out phonons usually makes such a gap too wide, but G₀W₀ itself can fall short here, and the two errors then partly cancel: against measured gaps with the phonons' narrowing removed, G₀W₀ from r²SCAN was 0.3 eV too narrow in MgO and 0.9 in LiF."], "structure": {"origin_choice": 2, "cell": {"a": 5.158, "c": 10.728}, "sites": [["Li", "4a", 0, 0.25, 0.125], ["Y", "4b", 0, 0.25, 0.625], ["F", "16f", 0.1636, 0.0306, 0.7941]], "relaxed_in": "r²SCAN", "starting_structure": "a measured one from the Crystallography Open Database"}, "values": {"band_gap_by_G₀W₀_plus_r²SCAN's_shift_by_spin–orbit_coupling_in_eV": 12.51, "least_direct_gap_by_G₀W₀_plus_r²SCAN's_shift_by_spin–orbit_coupling_in_eV": 12.52, "excess_of_the_least_direct_gap_over_the_band_gap_by_G₀W₀_plus_r²SCAN's_shift_by_spin–orbit_coupling_in_eV": 0}, "notes_on_the_results": {"notes": ["Band gap in G₀W₀, with spin–orbit coupling: 12.51 eV, direct, at Γ. Other k-points, in another valley or along a flat band, lie so near an edge in energy that whether the gap is direct is too close to tell. Taken at face value, the valence band is about as high at the zone-boundary point k = (0, 0, 1) as at Γ. Here k is in the reciprocal axes of the conventional cell. Without the coupling the band gap is 12.51 eV. The steps and the error that follow are of that gap.", "In r²SCAN, G₀W₀'s two edge states lie 8.92 eV apart. With bare exact exchange in place of r²SCAN's exchange and correlation they would lie 20.5 eV apart, so screening takes back 8.0 eV. The quasiparticles' weights Z are 0.81 at the top and 0.89 at the bottom.", "Convergence: 32 k-points, with the screening and the empty bands cut off at 100 eV, give an unconverged 11.76 eV. Extrapolating the mesh, from 16 and 32 points, changes that by −0.01 eV. Extrapolating the basis, by runs with harder PAW files and cutoffs of up to 260 eV on a coarser mesh, and by a remainder that is fitted to higher cutoffs in small cells, changes it by +0.76 eV. The numerical error is about ±0.15 eV, mostly from the basis."], "on_the_method": {"caveats": ["The numerical error is about ±0.15 eV, mostly from the basis."], "uncertainty_of_the_calculation": {"band gap": "0.15 eV"}}}, "run_times": {"this_calculation": ["G₀W₀@r²SCAN quasiparticle energies with their ground state, 5 runs (12 atoms): from 60 s (2×2×2 k-mesh, 366 bands, 100 eV screening cutoff) to 5.4 min (32 k-points, 366 bands, 100 eV screening cutoff) on 4 vCPUs (AMD EPYC), summing to 13 min.", "G₀W₀@r²SCAN quasiparticle energies with their ground state (12 atoms, 2×2×2 k-mesh, 1,401 bands, 260 eV screening cutoff): 8.2 min on 16 vCPUs (AMD EPYC).", "r²SCAN single point with band energies (12 atoms, 75 k-points, bands at 4 k-points): 3 s on 4 vCPUs (AMD EPYC).", "r²SCAN+SOC single point with band energies (12 atoms, 75 k-points, with a search for the band edges over many further k-points): 50 s on 16 vCPUs (Intel Xeon).", "Together these used 3.3 vCPU-hours."]}}